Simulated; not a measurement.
{"material": "amorphous P₀.₇Sc₀.₃O₂.₂ on InGaP₂", "family": "amorphous insulators on silicon, germanium and other cubic channels", "design": {"channel": "InGaP2", "host": "P", "guest": "Sc", "share": 0.3, "nitrogen": 0}, "what": "one periodic stack of amorphous P₀.₇Sc₀.₃O₂.₂ and InGaP₂(001), with two interfaces", "formula": "Ga24In24Sc13O109P71", "method": "A stack is periodic, with two abrupt interfaces on InGaP₂(001), and has no native oxide, interlayer, hydrogen or fixed charge. Both of the channel's faces end in Ga and In. The insulator has just enough extra anions to take the electrons of the faces' cut bonds. The channel is an unstrained, ordered cell of eight atoms, and not a random alloy. The insulator was melted and quenched between the faces by the learned potential PET-MAD, with every mass set to 25 u, under restraints that keep the channel whole, its back bonds free of anions, the anions apart and the film unpolarised. Then r²SCAN relaxed it for up to about eight steps at one k-point, with the channel's inner planes held, and lined up the two sides by the potentials at their atoms. The insulator's edges are medians over 5 cells of the glass alone, which PET-MAD quenched and r²SCAN relaxed. They are from PBE0 with 1/ε∞ of exact exchange, in one snapshot of PET-MAD's zero-point and 300 K vibrations. The channel's edges are HSE06's at r²SCAN's lattice, with the valence edge raised as spin–orbit coupling raises r²SCAN's. The code is our DFT code, but for the channel's lattice and spin–orbit shift and the glass's ε∞, which are VASP's.", "check_against_measurements": {"summary": "This method failed its check, against internal photoemission from one group on 12 channels and photoemission from seven groups on silicon. Between channels, a change in the insulator's conduction edge over the channel's valence edge was 0.68 eV off (root mean square), where 0.5 was allowed and predicting no change gives 0.70. A change of insulator was 0.69 eV off for electrons, against 0.64, and 0.87 for holes, against 0.92. Without silica, both were about twice as far off as predicting no change. Against internal photoemission, the conduction edges of insulators other than silica lay 0.5 eV too low on silicon, on average, and 0.5 eV too high on germanium. Barriers for holes were 0.7 eV too high on average, and Al₂O₃'s and HfO₂'s on silicon 0.9 to 2.3 eV too high. Nine of the alloy channels weren't compared, SiGe among them. The channel's gap, which the barrier for electrons subtracts, is unchecked, as are the density, the permittivity and the bonds.", "properties": {}}, "caveats": ["The potential feels no long-range field, and it sets where the ions near the interface end up, and so the interface's dipole. Melting eight pairs again in r²SCAN moved their mean barriers by up to 0.7 eV, and the standard errors leave that out.", "A stack has a gap if r²SCAN gives it over 0.3 eV at its one k-point. The others are averaged in, and the mean is unsound if they are the majority.", "By our own rule, a cell is partly crystallised if its cations' strongest Bragg peak is over half a perfect crystal's. Glassy ones have 0.15 to 0.4 of it, and some lie between.", "The hybrid's gaps of these glasses can miss those of real films by about 2 eV either way. Silica's is 9.9 eV against a measured 8.9 (Afanas'ev and Stesmans, 2000)."], "this_stack": {"electron_barrier_ev": 4.062, "hole_barrier_ev": 3.272, "r2scan_gap_at_one_k_point_ev": 1.914}, "mean_of_all_stacks": {"electron_barrier_ev": 3.715, "hole_barrier_ev": 3.619, "percent_with_a_gap": 80.0}, "partly_crystallised": false, "strongest_bragg_peak_of_the_cations": 0.197, "mean_atom_of_the_channel_faces": {"bonds_to_insulator_anions": 2.188, "bonds_to_insulator_cations": 0.0, "bonds_along_the_face": 0.0, "share_with_under_four_bonds": 0.062}, "largest_force_left_ev_angstrom": 0.074, "quench_ps": 14.4, "structure_from_learned_potential": {"lattice_angstrom": [[11.355, 0.0, 0.0], [0.0, 11.355, 0.0], [0.0, 0.0, 36.06]], "sites_fractional": [["Ga", 0.9963, 0.9837, 0.3871], ["In", 0.2151, 0.2044, 0.3818], ["Ga", 0.097, 0.4651, 0.4205], ["In", 0.2715, 0.8033, 0.3963], ["Ga", 0.4864, 0.0126, 0.3937], ["In", 0.7008, 0.2057, 0.3889], ["Ga", 0.4999, 0.4934, 0.3864], ["In", 0.7721, 0.7645, 0.3834], ["P", 0.1084, 0.3805, 0.3591], ["P", 0.3853, 0.1221, 0.3481], ["P", 0.1137, 0.8636, 0.3497], ["P", 0.379, 0.6371, 0.3583], ["P", 0.6176, 0.3697, 0.3503], ["P", 0.8801, 0.1261, 0.3555], ["P", 0.6034, 0.8756, 0.3557], ["P", 0.8993, 0.6146, 0.3557], ["Ga", 0.9912, 0.2526, 0.3158], ["In", 0.2456, 0.9935, 0.3122], ["Ga", 0.9931, 0.7392, 0.3138], ["In", 0.2477, 0.5025, 0.3174], ["Ga", 0.4983, 0.2502, 0.3121], ["In", 0.7446, 0.9959, 0.3148], ["Ga", 0.4988, 0.7495, 0.3152], ["In", 0.7575, 0.5068, 0.3155], ["P", 0.1144, 0.125, 0.2755], ["P", 0.3856, 0.375, 0.2755], ["P", 0.1144, 0.625, 0.2755], ["P", 0.3856, 0.875, 0.2755], ["P", 0.6144, 0.125, 0.2755], ["P", 0.8856, 0.375, 0.2755], ["P", 0.6144, 0.625, 0.2755], ["P", 0.8856, 0.875, 0.2755], ["Ga", 0.0, 0.0, 0.2362], ["In", 0.25, 0.25, 0.2362], ["Ga", 0.0, 0.5, 0.2362], ["In", 0.25, 0.75, 0.2362], ["Ga", 0.5, 0.0, 0.2362], ["In", 0.75, 0.25, 0.2362], ["Ga", 0.5, 0.5, 0.2362], ["In", 0.75, 0.75, 0.2362], ["P", 0.1144, 0.375, 0.1968], ["P", 0.3856, 0.125, 0.1968], ["P", 0.1144, 0.875, 0.1968], ["P", 0.3856, 0.625, 0.1968], ["P", 0.6144, 0.375, 0.1968], ["P", 0.8856, 0.125, 0.1968], ["P", 0.6144, 0.875, 0.1968], ["P", 0.8856, 0.625, 0.1968], ["Ga", 0.0, 0.25, 0.1574], ["In", 0.25, 0.0, 0.1574], ["Ga", 0.0, 0.75, 0.1574], ["In", 0.25, 0.5, 0.1574], ["Ga", 0.5, 0.25, 0.1574], ["In", 0.75, 0.0, 0.1574], ["Ga", 0.5, 0.75, 0.1574], ["In", 0.75, 0.5, 0.1574], ["P", 0.1144, 0.125, 0.1181], ["P", 0.3856, 0.375, 0.1181], ["P", 0.1144, 0.625, 0.1181], ["P", 0.3856, 0.875, 0.1181], ["P", 0.6144, 0.125, 0.1181], ["P", 0.8856, 0.375, 0.1181], ["P", 0.6144, 0.625, 0.1181], ["P", 0.8856, 0.875, 0.1181], ["Ga", 0.9967, 0.0041, 0.0829], ["In", 0.2587, 0.2449, 0.0762], ["Ga", 0.0066, 0.4987, 0.081], ["In", 0.2484, 0.7527, 0.0759], ["Ga", 0.4949, 0.0064, 0.0771], ["In", 0.7423, 0.2571, 0.0801], ["Ga", 0.5044, 0.4981, 0.0783], ["In", 0.7482, 0.7498, 0.0775], ["P", 0.1223, 0.3827, 0.0394], ["P", 0.3912, 0.1258, 0.0313], ["P", 0.1039, 0.8917, 0.0419], ["P", 0.3942, 0.6212, 0.0384], ["P", 0.6223, 0.3809, 0.0361], ["P", 0.8815, 0.1251, 0.0473], ["P", 0.613, 0.8857, 0.0386], ["P", 0.8935, 0.6156, 0.0424], ["Ga", 0.9849, 0.2599, 0.0109], ["In", 0.2238, 0.0067, 0.9943], ["Ga", 0.982, 0.7652, 0.0068], ["In", 0.2706, 0.4881, 0.9978], ["Ga", 0.5568, 0.226, 0.9955], ["In", 0.7648, 0.0041, 0.0019], ["Ga", 0.5114, 0.748, 0.0011], ["In", 0.7894, 0.476, 0.9981], ["O", 0.8627, 0.954, 0.7002], ["O", 0.1106, 0.4517, 0.7117], ["P", 0.2249, 0.8277, 0.7033], ["O", 0.2302, 0.1517, 0.621], ["P", 0.6362, 0.9711, 0.743], ["O", 0.1458, 0.7802, 0.6671], ["O", 0.0827, 0.6246, 0.4282], ["P", 0.1023, 0.7129, 0.4615], ["O", 0.0843, 0.1619, 0.983], ["O", 0.9098, 0.4883, 0.6808], ["O", 0.249, 0.3205, 0.7509], ["Sc", 0.9541, 0.406, 0.7857], ["O", 0.4941, 0.7222, 0.6466], ["O", 0.4062, 0.3459, 0.4805], ["O", 0.833, 0.8088, 0.9849], ["O", 0.7573, 0.5155, 0.4654], ["O", 0.4688, 0.5088, 0.6383], ["Sc", 0.5808, 0.8086, 0.8946], ["O", 0.4874, 0.464, 0.8431], ["O", 0.1699, 0.6551, 0.4919], ["P", 0.949, 0.7053, 0.5816], ["O", 0.1118, 0.9947, 0.9438], ["O", 0.0022, 0.3607, 0.4465], ["O", 0.2416, 0.2546, 0.5349], ["O", 0.1034, 0.3278, 0.8026], ["P", 0.247, 0.3991, 0.7144], ["O", 0.7337, 0.113, 0.8943], ["O", 0.5647, 0.6297, 0.4762], ["O", 0.2161, 0.5986, 0.9555], ["P", 0.1948, 0.7291, 0.9609], ["O", 0.6155, 0.5724, 0.4124], ["O", 0.2725, 0.0039, 0.5068], ["P", 0.8328, 0.1248, 0.5048], ["O", 0.0991, 0.342, 0.582], ["O", 0.4221, 0.8883, 0.8936], ["O", 0.8971, 0.0518, 0.9615], ["O", 0.355, 0.9782, 0.9541], ["O", 0.8963, 0.101, 0.5401], ["O", 0.9118, 0.6816, 0.6209], ["O", 0.697, 0.8249, 0.579], ["O", 0.8417, 0.4036, 0.8305], ["P", 0.1227, 0.9127, 0.6543], ["O", 0.654, 0.307, 0.852], ["Sc", 0.2277, 0.0487, 0.4551], ["P", 0.1563, 0.353, 0.5443], ["O", 0.3576, 0.9527, 0.4197], ["O", 0.0618, 0.7515, 0.9617], ["P", 0.7577, 0.7143, 0.9626], ["P", 0.0233, 0.0925, 0.9492], ["O", 0.1221, 0.0646, 0.4088], ["P", 0.5654, 0.6081, 0.6473], ["O", 0.553, 0.2104, 0.7909], ["O", 0.4198, 0.3757, 0.4114], ["O", 0.8839, 0.8924, 0.411], ["P", 0.23, 0.3631, 0.7939], ["O", 0.3348, 0.0175, 0.575], ["O", 0.7175, 0.0919, 0.8238], ["O", 0.5052, 0.1938, 0.5383], ["P", 0.5541, 0.5311, 0.8715], ["P", 0.727, 0.7432, 0.5457], ["O", 0.2537, 0.794, 0.9257], ["Sc", 0.1766, 0.3199, 0.6336], ["O", 0.6332, 0.0216, 0.556], ["O", 0.2446, 0.4966, 0.7939], ["O", 0.6581, 0.9294, 0.865], ["O", 0.2228, 0.4674, 0.5372], ["O", 0.2364, 0.8336, 0.55], ["O", 0.598, 0.0975, 0.4177], ["P", 0.6328, 0.1084, 0.7904], ["O", 0.4682, 0.7861, 0.9508], ["O", 0.5318, 0.1109, 0.8609], ["O", 0.7999, 0.0056, 0.6031], ["O", 0.6921, 0.5139, 0.8692], ["O", 0.7138, 0.8618, 0.743], ["O", 0.9916, 0.1798, 0.919], ["P", 0.3726, 0.8679, 0.9318], ["O", 0.8554, 0.7263, 0.7043], ["O", 0.6174, 0.6635, 0.5428], ["Sc", 0.7969, 0.6163, 0.6627], ["O", 0.0293, 0.3077, 0.6668], ["O", 0.8385, 0.0279, 0.4764], ["Sc", 0.4035, 0.3401, 0.5376], ["P", 0.6755, 0.6014, 0.4498], ["P", 0.6549, 0.0633, 0.8649], ["P", 0.3051, 0.0438, 0.6172], ["P", 0.7558, 0.3855, 0.862], ["O", 0.4135, 0.3026, 0.8957], ["O", 0.7473, 0.8143, 0.5117], ["O", 0.7084, 0.0918, 0.7534], ["P", 0.9847, 0.3911, 0.6967], ["O", 0.5181, 0.4797, 0.5286], ["O", 0.405, 0.6721, 0.5191], ["O", 0.9835, 0.7603, 0.4751], ["O", 0.4029, 0.0289, 0.6438], ["O", 0.0111, 0.5566, 0.7743], ["O", 0.5556, 0.9873, 0.7114], ["O", 0.0561, 0.642, 0.5678], ["P", 0.3412, 0.3435, 0.4448], ["O", 0.3579, 0.4025, 0.9555], ["O", 0.0115, 0.9575, 0.639], ["O", 0.5905, 0.9589, 0.6204], ["O", 0.1218, 0.0224, 0.5578], ["O", 0.17, 0.8209, 0.4447], ["O", 0.692, 0.8264, 0.6736], ["O", 0.0913, 0.1703, 0.4752], ["O", 0.6263, 0.5796, 0.6839], ["P", 0.517, 0.6057, 0.5171], ["P", 0.2359, 0.9651, 0.5456], ["O", 0.1791, 0.7695, 0.7375], ["P", 0.7943, 0.8447, 0.7008], ["O", 0.2431, 0.4859, 0.6359], ["O", 0.304, 0.5157, 0.7216], ["O", 0.0473, 0.3505, 0.5147], ["P", 0.3543, 0.4996, 0.6127], ["O", 0.934, 0.3397, 0.7322], ["O", 0.2218, 0.9295, 0.6249], ["Sc", 0.5141, 0.885, 0.6648], ["O", 0.3532, 0.8336, 0.6972], ["O", 0.8753, 0.3252, 0.9788], ["O", 0.8827, 0.2408, 0.4857], ["O", 0.832, 0.6628, 0.5563], ["O", 0.9532, 0.8363, 0.571], ["Sc", 0.9655, 0.0023, 0.5831], ["O", 0.2584, 0.7846, 0.9935], ["O", 0.6888, 0.2295, 0.5788], ["O", 0.1664, 0.9589, 0.6939], ["O", 0.2355, 0.4278, 0.4447], ["O", 0.652, 0.6714, 0.9868], ["O", 0.8105, 0.3539, 0.899], ["O", 0.2728, 0.316, 0.6837], ["O", 0.8277, 0.6023, 0.9554], ["O", 0.3716, 0.3812, 0.5923], ["Sc", 0.8435, 0.8533, 0.4648], ["Sc", 0.4761, 0.2789, 0.8425], ["O", 0.5693, 0.9826, 0.7824], ["O", 0.3198, 0.2957, 0.816], ["O", 0.3455, 0.6067, 0.588], ["P", 0.4551, 0.3713, 0.9286], ["P", 0.6828, 0.9593, 0.5919], ["O", 0.7014, 0.1633, 0.5102], ["Sc", 0.1597, 0.5941, 0.7546], ["O", 0.5552, 0.3118, 0.9502], ["P", 0.0164, 0.2771, 0.4793], ["O", 0.6801, 0.1422, 0.9759], ["O", 0.516, 0.492, 0.9128], ["O", 0.7161, 0.778, 0.9283], ["O", 0.5373, 0.662, 0.8696], ["P", 0.6294, 0.1646, 0.5496], ["O", 0.2972, 0.2142, 0.4362], ["O", 0.6682, 0.6066, 0.6198], ["Sc", 0.2334, 0.653, 0.5453], ["Sc", 0.8136, 0.2131, 0.9341], ["O", 0.7296, 0.7269, 0.4411]]}, "structure_after_r2scan": {"lattice_angstrom": [[11.355, 0.0, 0.0], [0.0, 11.355, 0.0], [0.0, 0.0, 36.06]], "sites_fractional": [["Ga", 0.0008, 0.9808, 0.3885], ["In", 0.2157, 0.1947, 0.3833], ["Ga", 0.1101, 0.4551, 0.422], ["In", 0.2771, 0.7988, 0.3969], ["Ga", 0.4904, 0.0106, 0.3935], ["In", 0.7033, 0.2076, 0.3902], ["Ga", 0.504, 0.4889, 0.3864], ["In", 0.7756, 0.7642, 0.3838], ["P", 0.1111, 0.3733, 0.3603], ["P", 0.3878, 0.1217, 0.3483], ["P", 0.1182, 0.8609, 0.3507], ["P", 0.3808, 0.6325, 0.3585], ["P", 0.6223, 0.3689, 0.3497], ["P", 0.8832, 0.1254, 0.3569], ["P", 0.6058, 0.8723, 0.3559], ["P", 0.9039, 0.6149, 0.3561], ["Ga", 0.992, 0.2515, 0.3162], ["In", 0.2464, 0.9935, 0.3125], ["Ga", 0.9947, 0.7404, 0.314], ["In", 0.2469, 0.5005, 0.318], ["Ga", 0.4994, 0.2509, 0.3122], ["In", 0.7462, 0.9969, 0.3156], ["Ga", 0.499, 0.7476, 0.3152], ["In", 0.7606, 0.5097, 0.3155], ["P", 0.1144, 0.125, 0.2755], ["P", 0.3856, 0.375, 0.2755], ["P", 0.1144, 0.625, 0.2755], ["P", 0.3856, 0.875, 0.2755], ["P", 0.6144, 0.125, 0.2755], ["P", 0.8856, 0.375, 0.2755], ["P", 0.6144, 0.625, 0.2755], ["P", 0.8856, 0.875, 0.2755], ["Ga", 0.0, 0.0, 0.2362], ["In", 0.25, 0.25, 0.2362], ["Ga", 0.0, 0.5, 0.2362], ["In", 0.25, 0.75, 0.2362], ["Ga", 0.5, 0.0, 0.2362], ["In", 0.75, 0.25, 0.2362], ["Ga", 0.5, 0.5, 0.2362], ["In", 0.75, 0.75, 0.2362], ["P", 0.1144, 0.375, 0.1968], ["P", 0.3856, 0.125, 0.1968], ["P", 0.1144, 0.875, 0.1968], ["P", 0.3856, 0.625, 0.1968], ["P", 0.6144, 0.375, 0.1968], ["P", 0.8856, 0.125, 0.1968], ["P", 0.6144, 0.875, 0.1968], ["P", 0.8856, 0.625, 0.1968], ["Ga", 0.0, 0.25, 0.1574], ["In", 0.25, 0.0, 0.1574], ["Ga", 0.0, 0.75, 0.1574], ["In", 0.25, 0.5, 0.1574], ["Ga", 0.5, 0.25, 0.1574], ["In", 0.75, 0.0, 0.1574], ["Ga", 0.5, 0.75, 0.1574], ["In", 0.75, 0.5, 0.1574], ["P", 0.1144, 0.125, 0.1181], ["P", 0.3856, 0.375, 0.1181], ["P", 0.1144, 0.625, 0.1181], ["P", 0.3856, 0.875, 0.1181], ["P", 0.6144, 0.125, 0.1181], ["P", 0.8856, 0.375, 0.1181], ["P", 0.6144, 0.625, 0.1181], ["P", 0.8856, 0.875, 0.1181], ["Ga", 0.9961, 0.0038, 0.0828], ["In", 0.2575, 0.2449, 0.0763], ["Ga", 0.0051, 0.4985, 0.0812], ["In", 0.2465, 0.7537, 0.076], ["Ga", 0.4932, 0.0059, 0.0773], ["In", 0.7414, 0.258, 0.0802], ["Ga", 0.5036, 0.498, 0.0782], ["In", 0.7477, 0.749, 0.0775], ["P", 0.1166, 0.3803, 0.0397], ["P", 0.3863, 0.1216, 0.0316], ["P", 0.0985, 0.8885, 0.0413], ["P", 0.3902, 0.6199, 0.0385], ["P", 0.6189, 0.3791, 0.0363], ["P", 0.8778, 0.1225, 0.0476], ["P", 0.6089, 0.8821, 0.039], ["P", 0.8895, 0.6122, 0.0421], ["Ga", 0.9805, 0.2557, 0.0104], ["In", 0.2171, 0.0049, 0.9936], ["Ga", 0.9776, 0.7595, 0.0056], ["In", 0.2632, 0.4863, 0.9989], ["Ga", 0.5501, 0.221, 0.9973], ["In", 0.76, 0.9996, 0.0026], ["Ga", 0.5058, 0.7471, 0.0007], ["In", 0.7847, 0.4713, 0.9975], ["O", 0.8461, 0.9806, 0.6987], ["O", 0.1001, 0.451, 0.7183], ["P", 0.2358, 0.816, 0.7079], ["O", 0.2234, 0.1414, 0.626], ["P", 0.6348, 0.978, 0.7426], ["O", 0.1633, 0.7631, 0.671], ["O", 0.0957, 0.6137, 0.4307], ["P", 0.1161, 0.7016, 0.4639], ["O", 0.0771, 0.1557, 0.9821], ["O", 0.9034, 0.4987, 0.6878], ["O", 0.2227, 0.3096, 0.7586], ["Sc", 0.9329, 0.4095, 0.7914], ["O", 0.4959, 0.7203, 0.6494], ["O", 0.4085, 0.3282, 0.4823], ["O", 0.8278, 0.8028, 0.9837], ["O", 0.7501, 0.5026, 0.461], ["O", 0.4771, 0.5059, 0.6444], ["Sc", 0.5704, 0.7998, 0.8946], ["O", 0.4591, 0.4518, 0.8475], ["O", 0.1801, 0.6438, 0.4952], ["P", 0.9587, 0.6929, 0.5839], ["O", 0.1004, 0.9867, 0.9435], ["O", 0.0254, 0.3467, 0.45], ["O", 0.2592, 0.2437, 0.5419], ["O", 0.0767, 0.324, 0.8098], ["P", 0.2312, 0.3883, 0.7224], ["O", 0.7202, 0.1045, 0.8954], ["O", 0.5715, 0.6331, 0.4768], ["O", 0.2276, 0.5977, 0.9549], ["P", 0.1969, 0.7262, 0.9606], ["O", 0.6092, 0.5859, 0.4112], ["O", 0.2778, 0.9941, 0.51], ["P", 0.8503, 0.1123, 0.5068], ["O", 0.1096, 0.3331, 0.5861], ["O", 0.4167, 0.8894, 0.8928], ["O", 0.8885, 0.0465, 0.9618], ["O", 0.346, 0.9826, 0.9524], ["O", 0.9047, 0.0821, 0.5431], ["O", 0.921, 0.6713, 0.6233], ["O", 0.7063, 0.8124, 0.5798], ["O", 0.8141, 0.4126, 0.8346], ["P", 0.1308, 0.8933, 0.6581], ["O", 0.6332, 0.3011, 0.8548], ["Sc", 0.2406, 0.0401, 0.4569], ["P", 0.1733, 0.3427, 0.5495], ["O", 0.3631, 0.9493, 0.42], ["O", 0.0628, 0.7393, 0.962], ["P", 0.751, 0.7088, 0.9618], ["P", 0.014, 0.0861, 0.9487], ["O", 0.1269, 0.0569, 0.412], ["P", 0.5707, 0.6087, 0.6514], ["O", 0.5313, 0.2043, 0.7935], ["O", 0.447, 0.3637, 0.4144], ["O", 0.89, 0.887, 0.412], ["P", 0.2053, 0.352, 0.8016], ["O", 0.3357, 0.0138, 0.5787], ["O", 0.7021, 0.0897, 0.825], ["O", 0.5234, 0.1845, 0.5389], ["P", 0.5209, 0.5222, 0.8763], ["P", 0.7398, 0.7309, 0.5469], ["O", 0.2502, 0.7941, 0.9253], ["Sc", 0.166, 0.3084, 0.6403], ["O", 0.6496, 0.0103, 0.5556], ["O", 0.2278, 0.4841, 0.802], ["O", 0.6485, 0.9209, 0.8646], ["O", 0.2402, 0.4568, 0.5423], ["O", 0.2464, 0.825, 0.5539], ["O", 0.6037, 0.0928, 0.4172], ["P", 0.6168, 0.1073, 0.792], ["O", 0.4651, 0.7927, 0.9504], ["O", 0.5178, 0.0996, 0.8628], ["O", 0.8023, 0.9892, 0.6071], ["O", 0.6596, 0.5065, 0.8758], ["O", 0.7156, 0.8709, 0.7426], ["O", 0.9802, 0.1725, 0.9185], ["P", 0.367, 0.8715, 0.9309], ["O", 0.8697, 0.7518, 0.7041], ["O", 0.6328, 0.6486, 0.5431], ["Sc", 0.8014, 0.63, 0.6662], ["O", 0.0152, 0.3141, 0.6721], ["O", 0.8594, 0.0188, 0.4775], ["Sc", 0.4211, 0.3302, 0.5388], ["P", 0.676, 0.5997, 0.4484], ["P", 0.6421, 0.0547, 0.866], ["P", 0.3045, 0.0381, 0.6208], ["P", 0.7299, 0.3842, 0.8659], ["O", 0.3969, 0.284, 0.8998], ["O", 0.7633, 0.8015, 0.513], ["O", 0.6967, 0.1011, 0.7554], ["P", 0.9727, 0.3961, 0.7027], ["O", 0.5303, 0.4705, 0.5249], ["O", 0.4172, 0.6646, 0.523], ["O", 0.9971, 0.752, 0.4764], ["O", 0.4056, 0.0293, 0.6465], ["O", 0.0017, 0.5555, 0.78], ["O", 0.5582, 0.9939, 0.71], ["O", 0.0672, 0.6305, 0.5708], ["P", 0.3564, 0.333, 0.4447], ["O", 0.3355, 0.3746, 0.9602], ["O", 0.0165, 0.9287, 0.6427], ["O", 0.5848, 0.9454, 0.6175], ["O", 0.1251, 0.0096, 0.5613], ["O", 0.1864, 0.8076, 0.4471], ["O", 0.6961, 0.8277, 0.6733], ["O", 0.1125, 0.1589, 0.4797], ["O", 0.6328, 0.5879, 0.6884], ["P", 0.5283, 0.5989, 0.5174], ["P", 0.2409, 0.9563, 0.5488], ["O", 0.19, 0.7575, 0.7419], ["P", 0.7953, 0.8623, 0.7003], ["O", 0.2626, 0.4537, 0.6369], ["O", 0.2967, 0.4999, 0.7301], ["O", 0.0695, 0.3408, 0.5182], ["P", 0.3728, 0.4871, 0.6151], ["O", 0.9194, 0.3431, 0.7375], ["O", 0.2287, 0.9194, 0.629], ["Sc", 0.5162, 0.8847, 0.6652], ["O", 0.3634, 0.8304, 0.7023], ["O", 0.8692, 0.3195, 0.9788], ["O", 0.9048, 0.23, 0.4905], ["O", 0.8433, 0.6496, 0.5586], ["O", 0.9616, 0.8236, 0.5731], ["Sc", 0.9699, 0.9874, 0.5873], ["O", 0.2584, 0.7859, 0.9928], ["O", 0.7078, 0.2165, 0.5794], ["O", 0.1687, 0.9426, 0.6979], ["O", 0.2569, 0.4241, 0.4415], ["O", 0.6448, 0.6686, 0.9863], ["O", 0.7887, 0.3499, 0.902], ["O", 0.2534, 0.3043, 0.6917], ["O", 0.8204, 0.5964, 0.9548], ["O", 0.4135, 0.3819, 0.5922], ["Sc", 0.8569, 0.8434, 0.4657], ["Sc", 0.4555, 0.2665, 0.8462], ["O", 0.5617, 0.9799, 0.7811], ["O", 0.2922, 0.2792, 0.8231], ["O", 0.3515, 0.5992, 0.5935], ["P", 0.4337, 0.3564, 0.9324], ["P", 0.6875, 0.9462, 0.5925], ["O", 0.7187, 0.1528, 0.5106], ["Sc", 0.1543, 0.5879, 0.7623], ["O", 0.5416, 0.3082, 0.9527], ["P", 0.0378, 0.2659, 0.4834], ["O", 0.6736, 0.1387, 0.9771], ["O", 0.4783, 0.4837, 0.9171], ["O", 0.7085, 0.7703, 0.9272], ["O", 0.5034, 0.653, 0.8742], ["P", 0.6471, 0.1537, 0.5499], ["O", 0.3078, 0.2062, 0.4353], ["O", 0.6723, 0.6073, 0.6236], ["Sc", 0.2455, 0.6438, 0.5489], ["Sc", 0.8028, 0.2055, 0.9351], ["O", 0.7404, 0.7209, 0.4416]]}, "definitions": "The barrier for holes is the channel's valence edge less the insulator's, and that for electrons is the insulator's conduction edge less the channel's. By our own rule, the glass's valence edge passes over one filled level for every 20 anions, which in oxides usually puts it 0.2 to 0.7 eV under the highest, and with nitrogen can put it further. Its conduction edge passes over up to as many empty levels that are spread over fewer than ten atoms.", "run_times": ["r²SCAN and HSE06 on the channel's crystal in our DFT code (8 atoms): 85 s on 16 vCPUs (Intel Xeon).", "melt, quench and vibrations of the glass with PET-MAD, 6 runs (109 atoms): 4,209 to 4,578 s each on 4 vCPUs (AMD EPYC).", "r²SCAN relaxation of the glass in our DFT code, 5 runs (109 atoms): 296 to 672 s each on 16 vCPUs (AMD EPYC, Intel Xeon).", "levels of the glass in our DFT code, once with HSE06 and twice with dielectric-dependent PBE0, 5 runs (109 atoms): 243 to 1,082 s each on 16 vCPUs (AMD EPYC, Intel Xeon).", "r²SCAN relaxation of the glass in our DFT code, with no result: 1,463 s on 16 vCPUs (AMD EPYC).", "melt and quench of the insulator on the channel with PET-MAD, 10 runs (241 atoms): 596 to 1,929 s each on 16 vCPUs (AMD EPYC, Intel Xeon).", "r²SCAN relaxation of the stack in our DFT code, 10 runs (241 atoms): 259 to 585 s each on 16 vCPUs (AMD EPYC, Intel Xeon)."]}